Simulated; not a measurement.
{"material": "amorphous Mg₂Y₂O₅ on Ge", "family": "amorphous insulators on silicon, germanium and other cubic channels", "design": {"channel": "Ge", "host": "Y", "guest": "Mg", "share": 0.5, "nitrogen": 0}, "what": "one cell of amorphous Mg₂Y₂O₅", "formula": "Mg24Y24O60", "method": "Quenched from the melt with the learned potential PET-MAD, which also gave the vibrations, and relaxed with its cell in r²SCAN (our DFT code). The gap with vibrations is from one snapshot, so its difference from the gap at rest is noisy. A gap is at Γ. It passes over one filled level for every 20 anions, and up to as many empty ones that are spread over fewer than ten atoms. The optical permittivity is from r²SCAN in VASP.", "check_against_measurements": {"summary": "This method failed its check, against internal photoemission from one group on 12 channels and photoemission from seven groups on silicon. Between channels, a change in the insulator's conduction edge over the channel's valence edge was 0.68 eV off (root mean square), where 0.5 was allowed and predicting no change gives 0.70. A change of insulator was 0.69 eV off for electrons, against 0.64, and 0.87 for holes, against 0.92. Without silica, both were about twice as far off as predicting no change. Against internal photoemission, the conduction edges of insulators other than silica lay 0.5 eV too low on silicon, on average, and 0.5 eV too high on germanium. Barriers for holes were 0.7 eV too high on average, and Al₂O₃'s and HfO₂'s on silicon 0.9 to 2.3 eV too high. Nine of the alloy channels weren't compared, SiGe among them. The channel's gap, which the barrier for electrons subtracts, is unchecked, as are the density, the permittivity and the bonds.", "properties": {}}, "caveats": ["By our own rule, a cell is partly crystallised if its cations' strongest Bragg peak is over half a perfect crystal's. Glassy ones have 0.15 to 0.4 of it, and some lie between.", "The hybrid's gaps of these glasses can miss those of real films by about 2 eV either way. Silica's is 9.9 eV against a measured 8.9 (Afanas'ev and Stesmans, 2000)."], "quench_ps": 14.1, "partly_crystallised": false, "density_g_cm3": 4.124, "optical_permittivity_zz": 3.437, "gap_ev": {"r2scan": 3.739, "hse06": 4.703, "dielectric_dependent_pbe0": 5.8, "dielectric_dependent_pbe0_with_vibrations": 5.365}, "cations": {"Mg": {"anions_around": 4.417, "median_bond_angstrom": 2.007}, "Y": {"anions_around": 6.25, "median_bond_angstrom": 2.29}}, "largest_force_left_ev_angstrom": 0.025, "structure_from_learned_potential": {"lattice_angstrom": [[11.431, 0.0, 0.0], [0.0, 11.431, 0.0], [0.0, 0.0, 11.431]], "sites_fractional": [["Mg", 0.7485, 0.2418, 0.1112], ["O", 0.4964, 0.0441, 0.916], ["O", 0.9338, 0.2072, 0.8508], ["Mg", 0.8601, 0.7395, 0.6052], ["Y", 0.1216, 0.9489, 0.2522], ["O", 0.3419, 0.5497, 0.799], ["O", 0.3918, 0.3654, 0.3565], ["Y", 0.2363, 0.3605, 0.9951], ["O", 0.649, 0.1796, 0.6948], ["O", 0.5725, 0.6208, 0.5215], ["O", 0.2614, 0.8046, 0.2255], ["O", 0.0456, 0.3438, 0.3665], ["O", 0.0429, 0.9081, 0.8386], ["O", 0.3322, 0.9525, 0.6517], ["Y", 0.9902, 0.5271, 0.7051], ["Mg", 0.955, 0.4586, 0.463], ["Y", 0.2498, 0.0802, 0.5156], ["O", 0.8126, 0.7504, 0.7681], ["Mg", 0.7457, 0.2439, 0.3602], ["Mg", 0.5684, 0.0039, 0.3175], ["O", 0.0356, 0.9878, 0.0868], ["Mg", 0.9639, 0.3628, 0.9197], ["Mg", 0.991, 0.1742, 0.36], ["Y", 0.5984, 0.7471, 0.2088], ["Y", 0.716, 0.5562, 0.4051], ["Y", 0.4711, 0.0648, 0.7278], ["O", 0.1601, 0.1258, 0.3326], ["Y", 0.2083, 0.3926, 0.4359], ["O", 0.0267, 0.5489, 0.1099], ["O", 0.8497, 0.5772, 0.5536], ["O", 0.3537, 0.2631, 0.1171], ["O", 0.5385, 0.7069, 0.8036], ["Mg", 0.3552, 0.9087, 0.3211], ["Mg", 0.5183, 0.3243, 0.8846], ["O", 0.1277, 0.6674, 0.748], ["Y", 0.5018, 0.5675, 0.6865], ["O", 0.8518, 0.4605, 0.8184], ["O", 0.8116, 0.8707, 0.5099], ["O", 0.0932, 0.0261, 0.6103], ["Y", 0.7288, 0.0331, 0.5668], ["Mg", 0.1997, 0.6072, 0.8912], ["O", 0.1104, 0.5318, 0.5403], ["Mg", 0.9064, 0.6503, 0.1889], ["Mg", 0.0495, 0.8432, 0.9914], ["Y", 0.1536, 0.7184, 0.4365], ["Y", 0.7123, 0.4658, 0.9508], ["O", 0.3992, 0.199, 0.6059], ["Mg", 0.5785, 0.9296, 0.0099], ["O", 0.2184, 0.9057, 0.4268], ["O", 0.3581, 0.2533, 0.8698], ["Y", 0.992, 0.182, 0.6644], ["Mg", 0.4461, 0.8399, 0.5533], ["Mg", 0.8821, 0.9025, 0.8039], ["O", 0.5463, 0.5669, 0.2728], ["Mg", 0.3139, 0.859, 0.071], ["O", 0.9452, 0.9639, 0.3263], ["O", 0.1699, 0.2585, 0.5869], ["O", 0.8963, 0.7871, 0.0596], ["O", 0.1248, 0.4228, 0.8321], ["O", 0.6453, 0.115, 0.4167], ["O", 0.5766, 0.9254, 0.6433], ["O", 0.0734, 0.2832, 0.0469], ["O", 0.8479, 0.0362, 0.7151], ["O", 0.8683, 0.218, 0.2476], ["O", 0.9284, 0.3603, 0.6123], ["O", 0.8404, 0.3797, 0.0523], ["O", 0.3103, 0.0202, 0.1282], ["O", 0.5175, 0.4514, 0.0028], ["O", 0.8727, 0.5036, 0.3119], ["Y", 0.5074, 0.2451, 0.4536], ["Y", 0.4628, 0.6298, 0.961], ["O", 0.2878, 0.5369, 0.0396], ["Y", 0.845, 0.957, 0.1527], ["Y", 0.9679, 0.3835, 0.1922], ["Y", 0.1811, 0.6393, 0.1631], ["O", 0.8243, 0.101, 0.0394], ["O", 0.7164, 0.9113, 0.9018], ["Y", 0.2883, 0.3365, 0.7074], ["Y", 0.4177, 0.5767, 0.416], ["O", 0.3288, 0.7058, 0.5489], ["O", 0.6748, 0.3637, 0.4784], ["O", 0.7698, 0.7205, 0.2859], ["O", 0.5997, 0.431, 0.7703], ["O", 0.4093, 0.0821, 0.3617], ["O", 0.8948, 0.1323, 0.5001], ["O", 0.6465, 0.9406, 0.1734], ["Mg", 0.6494, 0.8229, 0.7597], ["Mg", 0.3047, 0.1539, 0.2403], ["O", 0.6673, 0.6448, 0.0266], ["O", 0.5022, 0.8437, 0.3689], ["Y", 0.7417, 0.3572, 0.6607], ["O", 0.2407, 0.5668, 0.3357], ["Mg", 0.9679, 0.9641, 0.5103], ["O", 0.3537, 0.4635, 0.5765], ["Mg", 0.3831, 0.1281, 0.009], ["Mg", 0.7766, 0.7463, 0.9459], ["Y", 0.1522, 0.8616, 0.6981], ["Mg", 0.9931, 0.1339, 0.0036], ["O", 0.6592, 0.2654, 0.9544], ["O", 0.031, 0.738, 0.2882], ["O", 0.472, 0.7974, 0.0591], ["O", 0.6268, 0.2824, 0.2352], ["Mg", 0.8887, 0.8043, 0.372], ["Y", 0.7485, 0.1203, 0.8652], ["O", 0.0231, 0.7963, 0.5573], ["Y", 0.4898, 0.3915, 0.1843], ["Mg", 0.2464, 0.5912, 0.6491], ["O", 0.1978, 0.7552, 0.9939]]}, "structure_after_r2scan": {"lattice_angstrom": [[11.425, -0.295, 0.379], [-0.295, 11.204, -0.261], [0.379, -0.261, 11.591]], "sites_fractional": [["Mg", 0.7345, 0.2385, 0.0961], ["O", 0.4867, 0.0337, 0.9145], ["O", 0.9382, 0.2118, 0.8468], ["Mg", 0.839, 0.7427, 0.5911], ["Y", 0.1335, 0.9545, 0.2405], ["O", 0.3468, 0.5401, 0.7832], ["O", 0.3734, 0.3164, 0.3474], ["Y", 0.2376, 0.3551, 0.0003], ["O", 0.6582, 0.1783, 0.6959], ["O", 0.5626, 0.6621, 0.5247], ["O", 0.2666, 0.8026, 0.2401], ["O", 0.0433, 0.3464, 0.3588], ["O", 0.0659, 0.9174, 0.8373], ["O", 0.3482, 0.9594, 0.6362], ["Y", 0.9715, 0.5698, 0.6993], ["Mg", 0.9392, 0.4383, 0.4708], ["Y", 0.2503, 0.0924, 0.5189], ["O", 0.8215, 0.7523, 0.7598], ["Mg", 0.746, 0.248, 0.3374], ["Mg", 0.5632, 0.9966, 0.3258], ["O", 0.0414, 0.0042, 0.0856], ["Mg", 0.9738, 0.3729, 0.9205], ["Mg", 0.9945, 0.1661, 0.353], ["Y", 0.6112, 0.7346, 0.1911], ["Y", 0.7032, 0.5527, 0.4087], ["Y", 0.4758, 0.0744, 0.7291], ["O", 0.1665, 0.1291, 0.3401], ["Y", 0.2072, 0.3917, 0.433], ["O", 0.0249, 0.5405, 0.1168], ["O", 0.8404, 0.5784, 0.5433], ["O", 0.3525, 0.2613, 0.1116], ["O", 0.5394, 0.7015, 0.7861], ["Mg", 0.3407, 0.8937, 0.3621], ["Mg", 0.5173, 0.3231, 0.8977], ["O", 0.1359, 0.6676, 0.7576], ["Y", 0.5131, 0.5493, 0.6674], ["O", 0.8696, 0.4808, 0.8364], ["O", 0.818, 0.8681, 0.4941], ["O", 0.099, 0.0296, 0.6274], ["Y", 0.7426, 0.0366, 0.5584], ["Mg", 0.2014, 0.5976, 0.8904], ["O", 0.1001, 0.5371, 0.5419], ["Mg", 0.9144, 0.6645, 0.1583], ["Mg", 0.0574, 0.8554, 0.9866], ["Y", 0.1297, 0.7088, 0.4405], ["Y", 0.7187, 0.4688, 0.9586], ["O", 0.4013, 0.2073, 0.6128], ["Mg", 0.5722, 0.9328, 0.0164], ["O", 0.1772, 0.9092, 0.4357], ["O", 0.3585, 0.2487, 0.8664], ["Y", 0.9943, 0.1933, 0.6627], ["Mg", 0.4738, 0.8306, 0.5647], ["Mg", 0.9345, 0.8955, 0.7465], ["O", 0.5461, 0.5615, 0.2808], ["Mg", 0.3239, 0.8517, 0.083], ["O", 0.9536, 0.965, 0.3172], ["O", 0.1723, 0.2698, 0.5867], ["O", 0.8999, 0.7963, 0.055], ["O", 0.1422, 0.4141, 0.846], ["O", 0.6481, 0.1226, 0.4223], ["O", 0.5903, 0.9303, 0.6502], ["O", 0.0652, 0.2841, 0.0478], ["O", 0.85, 0.0265, 0.7072], ["O", 0.8706, 0.1843, 0.2385], ["O", 0.9151, 0.3668, 0.6222], ["O", 0.8305, 0.3857, 0.0666], ["O", 0.3062, 0.0189, 0.1302], ["O", 0.5186, 0.4522, 0.0188], ["O", 0.8184, 0.4124, 0.3512], ["Y", 0.5037, 0.2515, 0.4566], ["Y", 0.473, 0.6206, 0.9451], ["O", 0.29, 0.5419, 0.0286], ["Y", 0.8527, 0.9885, 0.1584], ["Y", 0.958, 0.3725, 0.1946], ["Y", 0.1838, 0.6357, 0.1666], ["O", 0.8231, 0.104, 0.0267], ["O", 0.7038, 0.9121, 0.9059], ["Y", 0.2886, 0.346, 0.715], ["Y", 0.4133, 0.6236, 0.4119], ["O", 0.302, 0.7297, 0.5456], ["O", 0.6172, 0.404, 0.5307], ["O", 0.7746, 0.6912, 0.2735], ["O", 0.6006, 0.4432, 0.7922], ["O", 0.4056, 0.0654, 0.3707], ["O", 0.9167, 0.125, 0.5013], ["O", 0.6496, 0.9351, 0.1808], ["Mg", 0.6532, 0.8294, 0.7642], ["Mg", 0.3202, 0.1598, 0.2521], ["O", 0.6751, 0.6538, 0.018], ["O", 0.4921, 0.8271, 0.3755], ["Y", 0.7294, 0.36, 0.6706], ["O", 0.2447, 0.5651, 0.3338], ["Mg", 0.9972, 0.9597, 0.5003], ["O", 0.3526, 0.4782, 0.5567], ["Mg", 0.37, 0.1201, 0.0059], ["Mg", 0.7868, 0.7669, 0.9364], ["Y", 0.1786, 0.8632, 0.6889], ["Mg", 0.9964, 0.132, 0.9844], ["O", 0.6585, 0.2617, 0.9481], ["O", 0.0245, 0.7252, 0.2897], ["O", 0.4758, 0.7849, 0.0595], ["O", 0.6186, 0.2721, 0.234], ["Mg", 0.8805, 0.8068, 0.3486], ["Y", 0.7536, 0.1074, 0.8588], ["O", 0.0126, 0.7923, 0.5933], ["Y", 0.486, 0.3856, 0.1918], ["Mg", 0.2463, 0.5938, 0.6432], ["O", 0.192, 0.7585, 0.0116]]}, "run_times": ["r²SCAN and HSE06 on the channel's crystal in our DFT code (8 atoms): 44 s on 16 vCPUs (Intel Xeon).", "melt, quench and vibrations of the glass with PET-MAD, 6 runs (108 atoms): 1,428 to 1,977 s each on 4 vCPUs (AMD EPYC).", "r²SCAN relaxation of the glass in our DFT code, 6 runs (108 atoms): 84 to 479 s each on 16 vCPUs (AMD EPYC, Intel Xeon).", "levels of the glass in our DFT code, once with HSE06 and twice with dielectric-dependent PBE0, 6 runs (108 atoms): 195 to 563 s each on 16 vCPUs (AMD EPYC, Intel Xeon).", "melt and quench of the insulator on the channel with PET-MAD, 10 runs (239 atoms): 524 to 2,145 s each on 16 vCPUs (AMD EPYC, Intel Xeon).", "r²SCAN relaxation of the stack in our DFT code, 10 runs (239 atoms): 228 to 944 s each on 16 vCPUs (AMD EPYC, Intel Xeon)."]}